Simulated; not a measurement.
{"formula": "Ba7Fe(BO3)6", "space_group": "R-3", "property": "plasma frequency and Fermi velocity", "method": {"name": "r²SCAN+U (U = 2.5 eV on Fe)", "program": "The DFT code and BoltzTraP2 26.3.1", "known_error": "In our tests on 28 metals, its plasma frequencies missed the measured ones by 13% in the median and were mostly too high, most of all in the magnets Fe and FeSn, at 1.7 and 2.6 times the measured."}, "notes": ["BoltzTraP2 interpolated the bands from 596 irreducible k-points. The sums over the Fermi surface are at 300 K, without spin–orbit coupling. The plasma frequency is Drude's, unscreened. All electrons are taken to have one mean free path λ, which isn't calculated. Correlations that make electrons heavier are left out.", "These figures depend on the U, and this method can leave a real Mott insulator metallic.", "These are the figures of the magnetic order that is given, and can change much with that order.", "The remaining notes are on the crystal's structure and ground state.", "r²SCAN+U can choose the wrong magnetic order, or give one to a crystal that really has none."], "caution": "The crystal's structure or ground state is in some doubt; see the notes after the results.", "structure": {"cell": {"a": 13.056, "c": 9.61}, "sites": [["Ba", "3a", 0, 0, 0], ["Ba", "18f", 0.0425, 0.471, 0.3013], ["Fe", "3b", 0, 0, 0.5], ["B", "18f", 0.059, 0.1914, 0.2531], ["O", "18f", 0.0072, 0.254, 0.2057], ["O", "18f", 0.0367, 0.1479, 0.3893], ["O", "18f", 0.0395, 0.8645, 0.1712]], "relaxed_in": "r²SCAN+U (U = 2.5 eV on Fe)", "starting_structure": "a guess, made by putting other elements into another crystal's structure, and relaxing or resizing it with learned potentials"}, "values": {"plasma_frequency_eV": 0.45, "rms_fermi_velocity_1e5_m_per_s": 0.51, "resistivity_times_mean_free_path_1e-16_ohm_m2": 132, "lowest_plasma_frequency_eV": 0.4, "highest_plasma_frequency_eV": 0.48, "resistivity_times_mean_free_path_along_best_axis_1e-16_ohm_m2": 120, "resistivity_times_mean_free_path_along_worst_axis_1e-16_ohm_m2": 164, "spin_polarisation_of_current_percent": 100}, "ground_state": {"method": "r²SCAN+U", "program": "dft", "energy_above_hull_meV_per_atom": 5, "magnetic_order": "ferromagnetic", "kind_of_order_is_decided_in_this_method": false}, "notes_on_the_results": {"notes": ["The plasma frequency is 0.48 eV in the ab plane and 0.40 along c, with a root mean square of 0.45.", "The resistivity times λ is 120 × 10⁻¹⁶ Ω m² in the ab plane and 164 along c, with a harmonic mean of 132.", "The mean plasma frequency is 0.45 eV for the majority spin and 0.01 eV for the minority spin, which add in squares. In these sums the two spins have 0.46 and 0.00 states per eV and atom. With one relaxation time, the current's spin polarisation is 100%, in favour of the majority spin.", "The remaining notes are on the crystal's structure and ground state.", "The magnetic order is undecided, since the lowest states are too close to rank with confidence.", "The Fe ions lie on a symmetry axis and, by a rough count from the net moment, may have their d level partly filled. Uniform strains that split it led to no clearly lower state, but no run started from a Jahn–Teller distortion that alternates from ion to ion. So r²SCAN+U could have missed a gap that needs such a distortion, or an order of the orbitals or charges.", "The ground state's Fermi level lies less than 0.1 eV below a gap of about 2.4 eV, with 1 hole between them for every 32 atoms. A functional without exact exchange, or a high symmetry, can spread out a carrier that the real crystal traps.", "The crystal comes out as a metal with its U, which suits insulators: a U favours moments, and an order of charges or orbitals that would open a gap can be missed."]}, "run_times": {"this_property": ["r²SCAN+U single point with band energies, 8 runs (32 atoms, 6×6×6 k-mesh, spin-polarised): from 44 s (bands at 34 k-points) to 2.5 min (bands at 298 k-points) on 16 vCPUs (AMD EPYC), summing to 15 min.", "BoltzTraP2, band interpolation and Boltzmann transport, 4 runs (32 atoms, 12 bands): from 3 s (34 irreducible k-points) to 4 s (596 irreducible k-points) on 4 vCPUs (Intel Xeon), summing to 14 s.", "Together these used 4.0 vCPU-hours."]}}